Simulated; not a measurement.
{"material": "amorphous SiO₂/largely crystalline HfO₂ with an oxide layer of 50% Mg and 50% Sm", "family": "dipole layers between amorphous silica and largely crystalline hafnia", "design": {"dopant": "Mg", "codopant": "Sm", "share": 50}, "added_cations_1e14_per_cm2": {"Mg": 3.63, "Sm": 3.63}, "method": "Learned potentials made this structure. NEP89 quenched the two films, and PET-MAD relaxed them, and then, with every mass set to 25 u, melted the middle of the stack at 5000 K, held it at 3200 K for 4.5 ps, cooled it to 1400 K in 9 ps and then to 100 K, and relaxed it. r²SCAN in our DFT code at 500 eV (PAW, Γ point, dipole correction) then relaxed it for up to 12 steps, towards 0.12 eV/Å. Atoms tagged 0 stayed where the potentials put them, and those tagged 2 moved as one body. The undoped stacks' and crystalline oxides' values were calculated beforehand in our DFT code, with the same PAW files. A threshold shift is the vacuum step of a blank, which is the same stack with a layer of HfO₂, less this stack's. The learned potential is poor for open 4f shells, so it melted Y in place of Sm, and only the DFT relaxation tells the two apart. There Sm is trivalent, with its 4f electrons held in the core, so their levels are left out of the gap.", "check_against_measurements": "This method missed its check: for six elements, differences between mean shifts were 0.32 V off, where 0.25 was allowed and predicting no change gives 0.44. That supports a large change's direction, and not its size. The other quantities are unchecked. No measured shift was compared for Sm.", "limits": "There is no silicon channel, gate metal or fixed charge, and the layer was put at the interface by hand. The potentials have no explicit long-range electrostatics. PET-MAD's energies favour large dipoles more than r²SCAN's do, so it probably exaggerates differences between layers. The slab's free faces can set its gap. The melt's height is fixed by an assumed volume for each oxide, which the added thickness mostly repeats.", "note": "This is one small glass. Its step scatters from glass to glass by 0.6 to 1.2 V, depending on the layer, so only the mean of many is a prediction. A state's shares are as our DFT code divides it among the atoms, and another division would give other shares.", "caution": "Some of these results are doubtful; see the notes after them.", "zero_of_the_shifts": "The blank only adds HfO₂ to HfO₂, which should shift nothing, yet its vacuum step lies 0.26 ± 0.05 V from that of the stack with no layer, for an unknown cause. So the zero of these shifts is unsure by about that much, and those from the blank were mostly more negative than the measured ones.", "threshold_shift_of_all_cells_V": {"mean": -0.436, "standard_error": 0.072, "cells": 128, "mean_from_the_stack_with_no_layer": -0.172}, "r2SCAN": {"vacuum_step_hafnia_less_silica_eV": -1.92, "slab_gap_eV": 3.605, "highest_filled_state_shares": {"O": 0.95, "Si": 0.01, "Hf": 0.02, "Mg": 0.01, "Sm": 0.02}, "lowest_empty_state_shares": {"O": 0.39, "Si": 0.0, "Hf": 0.61, "Mg": 0.0, "Sm": 0.0}, "threshold_shift_V": 0.691, "largest_force_left_eV_per_angstrom": 0.095, "dopants": {"Mg": {"effective_coordination_number": 4.04, "oxygen_bond_angstrom": 2.002, "share_of_its_oxygens_on_Si": 0.56, "share_of_its_oxygens_on_Hf": 0.56}, "Sm": {"effective_coordination_number": 5.48, "oxygen_bond_angstrom": 2.341, "share_of_its_oxygens_on_Si": 0.22, "share_of_its_oxygens_on_Hf": 0.78}}, "Si_O_Si_bridges": 43, "oxygens_on_one_Si": 10, "O_O_bonds": 0}, "structure_from_the_learned_potentials": {"cell_angstrom": [10.5, 10.5, 28.0], "elements": "O Si O O Si Si O O O O O Si O Si O Si O O Si O O O O Si Si O Si O Si O Si O O O Si Si O O Si O O O Si O Si O Si Si Si O O O Si Si O O O Si O O O O O O O Si O O O O O O O O O Hf Hf O O O O O O O O Hf O O O O O O O Hf O O O O O O Hf Hf O O O O Hf O Hf Hf O O O Hf Hf O O O O Hf O O O Hf O Hf O O O Hf Hf Hf O Hf O Hf O Hf Hf Hf Hf O O Hf O O Mg Sm O O Sm O Mg Sm Sm Mg O Mg O O O O", "tags": "100000110010011000101101101111001010101110010001001100001110001000001010212211122222122112221212211112211111122111121221112122222222221111221111111111111111111111", "positions_angstrom": [[8.455, 9.271, 9.424], [5.124, 1.172, 6.043], [5.323, 3.706, 8.381], [8.865, 1.651, 5.746], [7.66, 2.62, 6.264], [10.136, 1.412, 6.716], [7.735, 2.131, 12.388], [3.824, 0.198, 10.426], [8.237, 4.099, 6.012], [4.528, 6.225, 8.387], [9.316, 5.376, 12.255], [8.641, 9.618, 7.872], [7.549, 8.554, 5.021], [3.756, 2.285, 13.376], [3.196, 2.87, 11.987], [0.167, 6.698, 8.407], [8.772, 8.165, 7.17], [3.753, 8.69, 8.848], [2.904, 10.001, 9.315], [9.89, 0.076, 7.594], [10.094, 3.148, 13.358], [7.464, 4.202, 10.763], [0.75, 8.021, 7.61], [8.665, 5.314, 10.777], [0.66, 8.49, 10.934], [2.434, 0.303, 7.906], [7.487, 8.312, 10.317], [8.074, 6.794, 10.529], [2.261, 3.68, 10.893], [3.248, 4.358, 9.798], [5.025, 7.752, 8.431], [9.002, 6.321, 5.202], [6.381, 1.877, 10.124], [10.246, 2.674, 7.744], [8.763, 2.219, 13.679], [6.013, 2.256, 8.577], [1.689, 0.744, 16.852], [3.163, 4.462, 6.983], [10.211, 3.04, 9.366], [1.364, 4.614, 11.905], [7.054, 9.211, 11.582], [3.552, 1.296, 5.662], [1.809, 5.321, 6.681], [1.568, 8.01, 12.17], [9.44, 5.14, 6.23], [1.423, 5.681, 8.234], [2.34, 0.419, 6.297], [0.097, 4.661, 12.932], [8.935, 7.883, 5.562], [7.305, 10.165, 7.148], [1.482, 9.534, 9.987], [2.611, 1.448, 14.258], [4.047, 4.688, 8.375], [1.264, 8.144, 6.061], [5.156, 1.198, 7.68], [0.493, 4.634, 5.961], [6.127, 8.012, 9.532], [7.681, 2.586, 10.843], [9.076, 2.141, 10.126], [9.471, 5.82, 7.708], [0.996, 1.225, 5.891], [10.416, 8.448, 5.158], [9.78, 4.575, 9.804], [2.024, 6.709, 5.815], [6.22, 2.295, 5.552], [6.49, 9.203, 6.1], [7.465, 2.416, 7.869], [5.609, 8.139, 6.955], [0.084, 7.26, 9.941], [2.268, 9.375, 5.774], [1.178, 2.786, 10.044], [5.518, 10.246, 5.365], [4.457, 4.976, 22.929], [4.587, 6.293, 17.499], [6.941, 10.225, 21.162], [8.416, 3.226, 22.548], [10.036, 6.684, 18.778], [7.125, 10.042, 17.508], [7.117, 6.92, 16.556], [1.691, 3.222, 21.163], [4.459, 8.474, 22.926], [6.938, 3.226, 21.166], [9.664, 3.234, 20.961], [4.459, 1.475, 22.926], [9.769, 6.567, 16.677], [5.826, 4.976, 21.456], [4.416, 10.227, 20.969], [7.88, 2.89, 14.884], [8.297, 5.312, 18.486], [1.691, 6.722, 21.165], [2.017, 1.47, 22.976], [9.711, 1.477, 22.915], [8.415, 1.817, 18.838], [0.578, 4.973, 21.448], [10.125, 3.872, 16.92], [7.271, 8.476, 22.977], [2.016, 4.97, 22.978], [0.65, 1.578, 19.311], [2.659, 6.42, 15.336], [9.915, 10.035, 17.746], [4.099, 10.16, 14.68], [0.581, 8.471, 21.445], [4.413, 6.728, 20.97], [5.805, 5.034, 19.406], [1.534, 6.452, 17.877], [0.42, 5.556, 14.238], [9.897, 3.136, 18.811], [5.091, 8.946, 13.496], [6.0, 7.793, 14.901], [0.581, 1.472, 21.445], [7.272, 1.474, 22.976], [4.98, 9.013, 16.174], [8.38, 8.015, 18.83], [8.402, 10.33, 18.961], [5.294, 3.22, 18.688], [2.017, 8.473, 22.976], [6.033, 3.782, 16.864], [6.94, 6.725, 21.166], [1.694, 10.223, 21.16], [0.999, 5.452, 16.224], [3.511, 2.943, 18.083], [5.594, 8.39, 19.198], [9.71, 4.978, 22.922], [2.899, 2.14, 16.355], [9.711, 8.474, 22.917], [8.417, 6.724, 22.549], [4.411, 3.231, 20.971], [9.664, 6.726, 20.961], [7.269, 4.975, 22.979], [3.162, 3.221, 22.555], [8.417, 10.224, 22.546], [5.828, 1.475, 21.454], [9.667, 10.226, 20.961], [3.164, 10.221, 22.552], [0.735, 8.415, 19.36], [4.151, 5.236, 15.838], [5.658, 1.288, 19.187], [6.702, 6.716, 18.507], [3.163, 6.721, 22.555], [5.829, 8.476, 21.454], [5.162, 10.093, 18.002], [0.285, 4.888, 19.42], [4.696, 1.081, 16.286], [1.285, 10.296, 18.536], [3.182, 9.492, 18.402], [4.868, 1.086, 13.211], [8.454, 9.535, 12.91], [3.237, 7.311, 18.924], [4.383, 3.289, 14.53], [9.258, 0.692, 13.882], [8.997, 8.596, 16.158], [10.021, 9.367, 11.746], [6.018, 2.462, 15.368], [8.15, 4.808, 16.316], [0.805, 10.187, 13.477], [5.224, 10.161, 11.677], [7.711, 8.561, 14.424], [1.59, 7.475, 14.017], [2.355, 4.005, 16.03], [10.489, 8.664, 14.67], [2.482, 9.242, 14.454], [5.484, 5.917, 14.587]]}, "structure_after_r2SCAN": {"cell_angstrom": [10.5, 10.5, 28.0], "elements": "O Si O O Si Si O O O O O Si O Si O Si O O Si O O O O Si Si O Si O Si O Si O O O Si Si O O Si O O O Si O Si O Si Si Si O O O Si Si O O O Si O O O O O O O Si O O O O O O O O O Hf Hf O O O O O O O O Hf O O O O O O O Hf O O O O O O Hf Hf O O O O Hf O Hf Hf O O O Hf Hf O O O O Hf O O O Hf O Hf O O O Hf Hf Hf O Hf O Hf O Hf Hf Hf Hf O O Hf O O Mg Sm O O Sm O Mg Sm Sm Mg O Mg O O O O", "tags": "100000110010011000101101101111001010101110010001001100001110001000001010212211122222122112221212211112211111122111121221112122222222221111221111111111111111111111", "positions_angstrom": [[8.468, 9.226, 9.407], [5.124, 1.172, 6.043], [5.323, 3.706, 8.381], [8.865, 1.651, 5.746], [7.66, 2.62, 6.264], [10.136, 1.412, 6.716], [7.768, 1.979, 12.321], [3.798, 0.185, 10.426], [8.237, 4.099, 6.012], [4.528, 6.225, 8.387], [9.32, 5.277, 12.188], [8.641, 9.618, 7.872], [7.549, 8.554, 5.021], [3.897, 2.101, 13.188], [3.263, 2.752, 11.865], [0.167, 6.698, 8.407], [8.772, 8.165, 7.17], [3.753, 8.69, 8.848], [2.899, 9.996, 9.293], [9.89, 0.076, 7.594], [10.141, 3.002, 13.203], [7.461, 4.107, 10.739], [0.75, 8.021, 7.61], [8.648, 5.229, 10.718], [0.702, 8.448, 10.862], [2.434, 0.303, 7.906], [7.512, 8.246, 10.279], [8.065, 6.709, 10.457], [2.297, 3.587, 10.831], [3.245, 4.339, 9.769], [5.025, 7.752, 8.431], [9.002, 6.321, 5.202], [6.382, 1.813, 10.098], [10.246, 2.674, 7.744], [8.834, 2.055, 13.567], [6.013, 2.256, 8.577], [1.739, 0.618, 16.605], [3.163, 4.462, 6.983], [10.225, 2.981, 9.355], [1.409, 4.523, 11.838], [7.107, 9.146, 11.541], [3.552, 1.296, 5.662], [1.809, 5.321, 6.681], [1.672, 7.995, 12.059], [9.44, 5.14, 6.23], [1.423, 5.681, 8.234], [2.34, 0.419, 6.297], [0.113, 4.534, 12.812], [8.935, 7.883, 5.562], [7.305, 10.165, 7.148], [1.47, 9.516, 9.915], [2.765, 1.27, 14.082], [4.047, 4.688, 8.375], [1.264, 8.144, 6.061], [5.156, 1.198, 7.68], [0.493, 4.634, 5.961], [6.11, 8.006, 9.548], [7.695, 2.494, 10.802], [9.099, 2.066, 10.1], [9.471, 5.82, 7.708], [0.996, 1.225, 5.891], [10.416, 8.448, 5.158], [9.784, 4.51, 9.768], [2.024, 6.709, 5.815], [6.22, 2.295, 5.552], [6.49, 9.203, 6.1], [7.465, 2.416, 7.869], [5.609, 8.139, 6.955], [0.084, 7.213, 9.937], [2.268, 9.375, 5.774], [1.196, 2.697, 10.01], [5.518, 10.246, 5.365], [4.62, 4.804, 22.689], [4.755, 6.106, 17.22], [7.105, 10.052, 20.921], [8.58, 3.053, 22.308], [10.191, 6.515, 18.536], [7.279, 9.918, 17.287], [7.237, 6.81, 16.35], [1.855, 3.049, 20.922], [4.622, 8.301, 22.685], [7.102, 3.054, 20.925], [9.827, 3.061, 20.721], [4.623, 1.302, 22.686], [9.924, 6.394, 16.478], [5.99, 4.804, 21.216], [4.58, 10.055, 20.728], [7.969, 2.694, 14.776], [8.436, 5.152, 18.262], [1.855, 6.549, 20.924], [2.18, 1.297, 22.736], [9.875, 1.305, 22.674], [8.552, 1.679, 18.644], [0.741, 4.8, 21.207], [10.29, 3.682, 16.688], [7.434, 8.304, 22.736], [2.179, 4.797, 22.737], [0.815, 1.438, 19.088], [2.802, 6.194, 15.058], [10.038, 9.925, 17.594], [4.217, 9.956, 14.513], [0.744, 8.299, 21.205], [4.576, 6.555, 20.73], [5.935, 4.872, 19.174], [1.665, 6.249, 17.641], [0.423, 5.417, 14.115], [10.04, 2.979, 18.566], [5.096, 8.703, 13.287], [6.088, 7.585, 14.657], [0.745, 1.299, 21.204], [7.435, 1.302, 22.735], [5.145, 8.834, 15.969], [8.536, 7.859, 18.603], [8.51, 10.202, 18.778], [5.408, 3.048, 18.483], [2.18, 8.301, 22.736], [6.092, 3.595, 16.653], [7.104, 6.552, 20.926], [1.857, 10.05, 20.919], [1.15, 5.242, 16.016], [3.62, 2.71, 17.926], [5.76, 8.24, 18.965], [9.873, 4.805, 22.681], [3.029, 1.952, 16.178], [9.875, 8.301, 22.676], [8.581, 6.551, 22.309], [4.575, 3.058, 20.73], [9.828, 6.554, 20.72], [7.433, 4.802, 22.739], [3.325, 3.048, 22.314], [8.581, 10.051, 22.306], [5.992, 1.302, 21.214], [9.831, 10.053, 20.72], [3.327, 10.049, 22.312], [0.917, 8.246, 19.113], [4.312, 5.024, 15.578], [5.832, 1.124, 18.973], [6.859, 6.552, 18.29], [3.327, 6.549, 22.314], [5.993, 8.303, 21.214], [5.314, 9.952, 17.774], [0.434, 4.715, 19.188], [4.828, 0.89, 16.107], [1.415, 10.164, 18.3], [3.33, 9.404, 18.127], [5.001, 0.901, 13.033], [8.538, 9.45, 12.804], [3.382, 7.167, 18.686], [4.532, 3.104, 14.327], [9.314, 0.544, 13.819], [9.054, 8.473, 16.004], [10.055, 9.293, 11.647], [6.12, 2.246, 15.196], [8.264, 4.691, 16.008], [0.958, 10.152, 13.34], [5.254, 9.976, 11.544], [7.767, 8.362, 14.188], [1.655, 7.357, 13.881], [2.515, 3.806, 15.831], [10.587, 8.538, 14.482], [2.587, 9.066, 14.436], [5.726, 5.659, 14.385]]}, "notes_on_the_results": {"known_limit": "Where our DFT code holds a lanthanide's 4f shell in the core, it uses pslibrary's PAW files with an added f projector. That projector was set by agreement with VASP, so a repeat in VASP isn't wholly independent. "}, "run_times": ["melt and quench of 2 cells with the learned potential PET-MAD, 64 runs (162 atoms): 2,073 to 5,385 s each on 4 vCPUs (AMD EPYC, Intel Xeon).", "r²SCAN relaxation in our DFT code, 128 runs (162 atoms): 126 to 837 s each on 16 vCPUs (AMD EPYC, Intel Xeon).", "HSE06 single point in our DFT code, 4 runs (162 atoms): 454 to 574 s each on 16 vCPUs (AMD EPYC)."]}